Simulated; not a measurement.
{"formula": "Co2V2O7", "space_group": "C2/m", "property": "band gap", "method": {"name": "HSE06, without phonons or spin–orbit coupling", "program": "dft", "known_error": "In our tests on 44 magnetic insulators of 3d metals, HSE06 missed the measured gap, mostly an edge of absorption, by 0.7 eV on average, and was usually too wide."}, "notes": ["Whether the gap is direct is judged in the zone of the magnetic cell, which is twice as large as the crystal's primitive cell and folds its bands.", "Excitations within a partly filled d shell can absorb light far below this gap.", "The remaining notes are on the crystal's structure and ground state.", "r²SCAN+U can choose the wrong magnetic order, or give one to a crystal that really has none."], "values": {"band_gap_eV": 2.63, "gap_type": "indirect, but nearly direct", "least_direct_gap_eV": 2.64, "sizes_of_the_largest_moments_within_atomic_spheres_μB": {"Co": 2.61}}, "structure": {"cell": {"a": 6.384, "b": 8.53, "c": 4.963, "beta": 102.07}, "sites": [["Co", "4g", 0, 0.3134, 0], ["V", "4i", 0.2464, 0, 0.401], ["O", "2c", 0, 0, 0.5], ["O", "4i", 0.4194, 0, 0.7252], ["O", "8j", 0.2336, 0.1684, 0.2136]], "relaxed_in": "r²SCAN+U (U = 2.3 eV on Co and 1 eV on V)", "starting_structure": "a calculated one from the Open Quantum Materials Database"}, "ground_state": {"method": "r²SCAN+U", "program": "dft", "energy_above_hull_meV_per_atom": 31, "band_gap_eV": 1.83, "magnetic_order": "antiferromagnetic"}, "notes_on_the_results": {"notes": ["The remaining notes are on the crystal's structure and ground state.", "The crystal lies 31 meV per atom above another structure of this formula, a measured one (COD 9007600) in space group P2_1/c."]}, "run_times": {"this_property": ["HSE06 single point with band energies (22 atoms, 30 k-points, bands at 5 k-points, spin-polarised): 60 s on 16 vCPUs (AMD EPYC)."]}}